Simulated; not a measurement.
{"formula": "CaAu2F12", "space_group": "P-4m2", "property": "large polarons", "method": {"name": "r²SCAN+rVV10, by Fröhlich's model and Feynman's solution of it, from the band masses, the Born charges and the vibrations at Γ, with the response to a field in r²SCAN", "program": "dft", "known_error": "In our tests on six simple semiconductors and halides, the electrons' coupling lay within 20% of the value that follows from measurements in five (listed by Devreese, arXiv:cond-mat/0004497) and was half of it in CuCl (whose measured phonon we took from memory), and holes, edges of d or f bands and compounds of Pb, Bi or Po weren't tested."}, "notes": ["Spin–orbit coupling is left out. Where an edge is made of the levels of Au, other than s levels, it can change that carrier's mass severalfold, and the other values change with the mass.", "Masses are in electron masses, at the polar phonons' energy from each band edge, and α is the Fröhlich coupling. The model leaves out short-range forces, which can trap a carrier whatever its α.", "The remaining notes are on the crystal's structure and ground state.", "A real form can lie above another if it is made at high pressure or temperature. DFT can also misrank two forms, as r²SCAN puts rutile above anatase, and hcp Co above bcc.", "In our tests on compounds of Rh, Ir, Pd, Pt or Au with oxygen or a halogen, the gap in r²SCAN+rVV10 was typically 30 to 50% narrower than HSE06's, which may itself be too wide."], "caution": "Some of these results are doubtful; see the notes after them.", "values": {"electron_frohlich_coupling": null, "electron_polaron_binding_meV": null, "electron_polaron_mass_m_e": null, "hole_frohlich_coupling": null, "hole_polaron_binding_meV": null, "hole_polaron_mass_m_e": null, "mean_longitudinal_polar_phonon_meV": null}, "structure": {"cell": {"a": 6.015, "c": 6.465}, "sites": [["Ca", "1a", 0, 0, 0], ["Au", "2g", 0, 0.5, 0.2391], ["F", "2g", 0, 0.5, 0.5316], ["F", "2g", 0, 0.5, 0.9435], ["F", "8l", 0.2066, 0.2579, 0.2282]], "relaxed_in": "r²SCAN+rVV10", "starting_structure": "a calculated one from the Materials Project"}, "ground_state": {"method": "r²SCAN+rVV10", "program": "dft", "energy_above_hull_meV_per_atom": 34, "magnetic_order": "none"}, "notes_on_the_results": {"notes": ["A vibration at Γ is imaginary, at 47i cm⁻¹, so the crystal would distort. That vibration's kinetic energy is 79% F and 14% Ca.", "ε∞ is 2.55. What follows is for the undistorted crystal, and leaves out any vibration that stays imaginary with the long wave's own field. By the others, 1/ε∞ − 1/ε₀, as a mean over directions, is 0.160. The longitudinal polar modes that screen most lie between 22 and 83 meV. One mean stands for them only roughly. Of all this, only ε∞ counts as a value.", "Electrons, at M: the conductivity mass is 1.6, and α uses ⟨√m⟩² = 1.6, over 2 bands. Summed over the polar modes, α is 4.38, and with a mean phonon of 32 meV the length √(ħ/2mω) is 8.7 Å. The polaron is bound by 147 meV, and its mass is 4.8. The bands' mixing, which is left out, would make the polaron heavier. None of these numbers for the electrons counts as a value, since the crystal would distort.", "Holes, at M: the conductivity mass is 3.4, and α uses ⟨√m⟩² = 5.4, over 2 bands. Summed over the polar modes, α is 8.23, and with a mean phonon of 31 meV the length √(ħ/2mω) is 4.8 Å. The polaron is bound by 316 meV, and its mass is 180. The bands' mixing, which is left out, would make the polaron heavier. By direction and band, the masses run from about 2.9 to 39 or more, so one mass stands for them only roughly. The polaron's binding and mass are unsure, since so strongly coupled a carrier may well trap itself and hop, which a large polaron's model doesn't describe. None of these numbers for the holes counts as a value, since the crystal would distort, and since their band is so far from a parabola that the fitted conductivity mass may be far too light, and since in r²SCAN+rVV10 another valley at Γ, or a flat stretch of the band, lies within 0.05 eV of their edge, and the model leaves that out.", "The remaining notes are on the crystal's structure and ground state.", "The crystal lies 34 meV per atom above another structure of this formula, one built by analogy in space group C2."]}, "run_times": {"this_property": ["r²SCAN+rVV10 finite-difference Γ-point phonons with their ground state (15 atoms, 5×5×5 k-mesh): 1.8 min on 16 vCPUs (AMD EPYC).", "r²SCAN DFPT permittivity and Born charges with their ground state (15 atoms, 5×5×5 k-mesh, further k-points of its own for the field's response): 20 s on 16 vCPUs (AMD EPYC).", "r²SCAN+rVV10 single point with band energies (15 atoms, 36 k-points, bands at 49 k-points): 9 s on 16 vCPUs (AMD EPYC).", "r²SCAN+rVV10 single point with band energies, 2 runs (15 atoms, 36 k-points, bands at 10 k-points): 11 s each on 4 vCPUs (AMD EPYC).", "Together these used 38 vCPU-minutes."]}}